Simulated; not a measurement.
{"step": "SiH2I2* → SiHI2* + H*", "covered_by": "dmap*, 3 in the cell, or 1.9 a nm²", "abbreviations": {"dmap": "1-dimethylamino-2-propoxide, C5H12NO"}, "face": "NiSi(111)", "about": "Part of a network of reactions for the thermal atomic layer deposition of NiSi on itself. The slab was cut from the crystal at rev-vdW-DF2's lattice (a = 5.156, b = 3.364, c = 5.600 Å), and is 8.2 Å thick, with its lowest 57% of atoms held and Ni and Si outermost. In rev-vdW-DF2 it had the lowest surface energy, by only 1 to 3%, of 39 endings of 9 low-index faces that aren't polar, each in its smallest cell, at chemical potentials midway between those of the film's equilibria with its two neighbouring solids. In rev-vdW-DF2's tests of this slab with Cl, CO and an adatom, a finer k-mesh than the energies' moved an energy of adsorption by up to 0.01 eV (0.8%), a wider cell (where the site was the same) by 0.009 eV (0.7%), and more held layers by 0.03 eV (2.3%), where the percentages are of those energies' mean size.", "method": "Plane-wave PAW DFT in our DFT code. rev-vdW-DF2 made the structures and vibrations, from starts that learned potentials proposed, and r²SCAN+rVV10, optB88-vdW and RPBE are single points on those structures. optB88-vdW is close kin to rev-vdW-DF2, so their agreement shows little. RPBE has no dispersion, so it binds large fragments too weakly, to the slab and to each other. A star marks what is adsorbed. Energies are electronic, with no zero-point energy unless they say so. PET-MAD ran with D3 dispersion. The slab is Ni56Si64, with its lowest 68 atoms held, in a cell of 1.54 nm² by 27.5 Å, with a dipole correction. Its k-mesh is 2×2 shifted for structures and 3×3 shifted for energies, which are extrapolated from a Gaussian smearing of 0.2 eV. Each energy had a search for lower electronic states. rev-vdW-DF2's also tested for a magnet, and the other methods have spin only where it found one. In a bond or a structure the slab's atoms are marked (s) and the layer's (l), and z is from the slab's highest atom under the layer alone. Atoms count as bonded within 1.22 times the sum of their covalent radii plus 0.1 Å, and hollows of different stacking aren't told apart. Wavenumbers are with the slab held still, so by the reduced mass the stretch of a bond to one of its atoms is too low, by up to about half where that atom is much the lighter. The layer is held still too, so the stretch of a heavy atom's bond to one of its light atoms can be several times too low. The layer's copies are spectators, and whatever the equation names is added to them. Every structure has that same count, which stay whole on the slab but are arranged anew, and its energy is taken against the layer alone, as its own search arranged it, which needn't be the lowest way. What is added can squeeze the spectators into the rest of a small cell, which can cost more than on a wide face at this coverage. Only a metal atom that is added, bare or in a complex, may bond to spectators, and not if one of its ligands is their like. Any other bond to one counts as another species, and so as another step. Whether such a layer would form, or last at a process's temperature, isn't tested here. Each reactant and product is at its lowest found, in a cell of its own with the whole layer. But SiH2I2* was sought by landing the free molecule, so a lower form may lie behind a barrier. A path may pass through such a form, and the values still count from the given one.", "the_layer_alone_in_rev-vdW-DF2": {"copies_by_their_bonds": {"N to 1 Si; O to 1 Si": 3}}, "search": "The learned potential PET-MAD began 18 scans and 40 guesses with the bonds half made, tried tops in 128 further arrangements of the spectators, and refined the lowest. DFT tried 3 of its lowest paths, and a lower one may exist. Moves between sites, of the spectators too, are taken to be faster than the step.", "known_errors": ["Against 15 barriers of small molecules on Ru, Rh, Ir and NiAl, derived from measurements (three are those of functionals that match molecular beams, one of them RPBE), the mean absolute error was 0.41 eV (46% of the mean size) in rev-vdW-DF2, 0.50 (55%) in r²SCAN+rVV10, 0.35 (39%) in optB88-vdW and 0.16 (18%) in RPBE. On average rev-vdW-DF2 put the 7 from the gas 0.56 eV (77%) too low, the 5 splittings on the surface 0.29 eV (31%) too low and the 3 recombinations 0.28 eV (22%) too high. In rev-vdW-DF2, 29 differences between them of over 0.2 eV (0.87 on average) were 58% off, and 86% had the right sign. So rev-vdW-DF2 missed our pass mark (0.2 eV and 25%, with differences under 50% off and 85% right in sign). RPBE met it. Trends between faces are barely tested. No measured case had a halogen, a precursor or a large ligand, or was on Mo or a silicide.", "That check is of clean faces. Among spectators only two values were checked, water's binding among O on Ru and CO's barrier to burning among O on Rh (with 0.44 of a layer, against the measured 0.5), and the mean absolute error was 0.18 eV (20% of the mean size) in rev-vdW-DF2, 0.33 (37%) in r²SCAN+rVV10, 0.18 (21%) in optB88-vdW and 0.27 (30%) in RPBE. These are too few for a pass.", "A lower arrangement may exist. A fragment that is no step's reactant has seldom had such a start.", "Of 161 random states and tops on covered faces, a search twice as long from another seed found one lower by over 0.1 eV for 29 (18%), by 1.12 eV at most, and only a higher one for 25. It found one for 1 of the 2 that had none.", "In 14 random cases with no spin in the narrower cells, VASP's r²SCAN+rVV10 gave the saddles' heights over their two ends within 0.008 eV of this program's on average (1.0% of their mean size), and 0.04 eV at worst."], "outcome": "The top is a saddle that was converged on DFT's forces, with a negative curvature along its mode. DFT relaxations from its two sides gave the structures before and after it. Those could stop at 0.05 eV/Å, so either may be a shelf and no true minimum.", "top_above_the_reactants_eV": {"covered": {"rev-vdW-DF2": 0.06, "r²SCAN+rVV10": 0.06, "optB88-vdW": 0.11, "RPBE": 0.15, "range": "0.09 eV, of values near zero (0.05 eV without RPBE)"}}, "top_above_the_free_molecule_eV": {"covered": {"rev-vdW-DF2": -0.81, "r²SCAN+rVV10": -0.96, "optB88-vdW": -0.92, "RPBE": 0.3, "range": "1.26 eV, 169% of their mean size (0.15 eV without RPBE)", "signs": "differ, but only by RPBE's"}}, "top_above_the_products_eV": {"covered": {"rev-vdW-DF2": 1.2, "r²SCAN+rVV10": 1.44, "optB88-vdW": 1.24, "RPBE": 0.47, "range": "0.97 eV, 89% of their mean size (0.24 eV without RPBE)"}}, "reaction_energy_eV": {"covered": {"rev-vdW-DF2": -1.15, "r²SCAN+rVV10": -1.37, "optB88-vdW": -1.14, "RPBE": -0.32, "range": "1.05 eV, 106% of their mean size (0.23 eV without RPBE)", "signs": "agree"}}, "entrance": "PET-MAD pressed the molecule through the layer onto the slab and lifted it off in several ways, and DFT relaxed only the highest point of the lowest one or two, with the height of its centre held and springs that keep its bonds from stretching far, which can raise it. A point whose layer then moved by over 0.8 Å is passed over, so the easiest way in may be lower. It lay 3.2 Å from the slab, and at -0.47 eV against the free molecule in rev-vdW-DF2. So no clear barrier over the gas was seen, but the potential may hide one further in. The layer moved by up to 0.4 Å in that relaxation, so a point further in may lie higher.", "rates": {"about": "By transition-state theory, at kT/h over the highest in free energy of the top and the two sides, with no tunnelling, diffusion or count of equivalent paths. Where two fragments meet, a constant is per site, and is to be multiplied by both coverages. The adsorbate's atoms vibrate harmonically on a rigid slab, with imaginary modes and those under 50 cm⁻¹ raised to that, which understates the entropy of what is loosely bound. They leave out the layer's own vibrations and the entropy of its arrangements.", "°C": [200, 300, 400], "forward": {"rev-vdW-DF2_zero_point_change_to_the_top_eV": -0.06, "rev-vdW-DF2_prefactor_over_the_top_at_300_°C_per_s": "5.9e+12", "log10_rate_constant_per_s": {"rev-vdW-DF2": [12.7, 12.8, 12.8], "r²SCAN+rVV10": [12.6, 12.7, 12.8], "optB88-vdW": [12.2, 12.3, 12.4], "RPBE": [11.7, 12.0, 12.1], "range": [1.0, 0.8, 0.7], "range_without_RPBE": [0.5, 0.5, 0.4]}}, "backward": {"rev-vdW-DF2_zero_point_change_to_the_top_eV": -0.07, "rev-vdW-DF2_prefactor_over_the_top_at_300_°C_per_s": "9.9e+12", "log10_rate_constant_per_s": {"rev-vdW-DF2": [0.9, 3.0, 4.6], "r²SCAN+rVV10": [-1.6, 1.0, 2.8], "optB88-vdW": [0.5, 2.7, 4.3], "RPBE": [8.7, 9.5, 10.1], "range": [10.3, 8.5, 7.3], "range_without_RPBE": [2.5, 2.0, 1.8]}}, "from_the_gas": {"about": "Of an ideal gas that is trapped at every collision, and then either leaves or takes this step, on 15 sites a nm². It assumes a free way to where the path begins, which may be a ready hole in the layer, so the real chance may be orders of magnitude lower.", "collisions_per_site_and_s_at_10_Pa": [4800.0, 4400.0, 4000.0], "log10_chance_per_collision_if_the_way_in_is_free": {"rev-vdW-DF2": [0.0, 0.0, 0.0], "r²SCAN+rVV10": [0.0, 0.0, 0.0], "optB88-vdW": [0.0, 0.0, 0.0], "RPBE": [-7.2, -6.5, -6.0], "range": [7.2, 6.5, 6.0], "range_without_RPBE": [0.0, 0.0, 0.0]}}}, "in_rev-vdW-DF2": {"apart": {"SiH2I2*": "Si to 1 Ni and 1 Si; H to 1 Ni", "H*": "H to 1 Si", "SiHI2*": "Si to 1 Si"}, "along_the_path": {"before": {"eV_against_the_top_on_the_structures_mesh": -0.05, "parting_Si2–H3_Å": 1.62, "bonded": "Si to 1 Ni and 1 Si; H to 1 Ni"}, "top": {"eV_against_the_top_on_the_structures_mesh": 0.0, "parting_Si2–H3_Å": 1.97, "bonded": "Si to 1 Ni and 1 Si; H to 1 Ni"}, "after": {"eV_against_the_top_on_the_structures_mesh": -0.25, "parting_Si2–H3_Å": 2.91, "bonded": "Si to 1 Ni and 1 Si; H to 1 Ni and 1 Si"}}, "at_the_top": {"bonds_to_the_slab_Å": {"Si2–Ni(s)": [2.35], "Si2–Si(s)": [2.45], "H3–Ni(s)": [1.52]}, "own_bonds_Å": {"I1–Si2": 2.66, "Si2–H4": 1.51, "Si2–I5": 2.58}, "bader_charge_e": -0.37, "bader_charges_e": {"I1": -0.5, "Si2": 1.4, "H3": -0.18, "H4": -0.62, "I5": -0.47}, "work_function_eV": {"the_layer_alone": 2.56, "with_it": 3.89}, "wavenumbers_cm-1": "290i 35 37 42 65 68 100 200 260 305 381 563 692 1760 2020", "to_the_nearest_spectators_Å": ["H4–H(l) 2.17", "I1–H(l) 2.97", "I1–H(l) 3.08"], "structure_Å": "I1 0.00 0.00 3.98; Si2 1.09 1.35 1.97; H3 1.47 -0.41 1.16; H4 0.26 2.57 2.27; I5 3.38 1.51 3.13; Ni(s) 0.85 0.22 -0.08; Si(s) 2.07 2.28 -0.07; H(l) 0.17 4.05 3.86; H(l) -0.64 -2.82 3.32; H(l) -2.21 0.67 1.94"}}, "notes": ["Some of the clean face's values are from a cell of another width.", "The clean face's top is no saddle.", "In RPBE the reactant lies above the free molecule at this structure, so barriers and rates from that state mean little there."], "doubts": ["Some of these results are doubtful; see the notes after them."], "notes_on_the_results": {"doubts": ["In rev-vdW-DF2 1 of 5 starts of SiHI2* on the clean face didn't stay as they were. The lowest of those became SiI2* + H*, 0.13 eV below the given state, which may be short-lived."]}, "run_times": ["a search for a fragment's layers with the learned potential PET-MAD (272 atoms): 9,160 s on 16 vCPUs (AMD EPYC).", "anneals by molecular dynamics, and relaxations with a learned potential, and not DFT (177 atoms): 153 s on one shared H100.", "relaxations with a learned potential, and not DFT (177 atoms): 2 s on one shared H100.", "rev-vdW-DF2 relaxation of a slab in our DFT code, 4 runs (177 atoms): 172 to 348 s each on 16 vCPUs (AMD EPYC).", "rev-vdW-DF2 single point on a slab in our DFT code, with a search for lower electronic states, 4 runs (177 to 182 atoms): 72 to 1,631 s each on 16 vCPUs (AMD EPYC, Intel Xeon).", "a search for a fragment's poses with the learned potential PET-MAD (125 atoms): 638 s on 16 vCPUs (Intel Xeon).", "a search for a step's saddles with the learned potential PET-MAD, 2 runs (125 to 182 atoms): 2,817 to 3,175 s each on 16 vCPUs (AMD EPYC).", "a search for a fragment's poses among spectators with the learned potential PET-MAD (182 atoms): 2,554 s on 16 vCPUs (Intel Xeon).", "rev-vdW-DF2 search for a saddle and its ends in our DFT code, with the learned potential PET-MAD choosing the steps (182 atoms): 2,902 s on 16 vCPUs (Intel Xeon).", "r²SCAN+rVV10 single point on a slab in our DFT code, with a search for lower electronic states, 2 runs (177 to 182 atoms): 1,168 to 1,214 s each on 16 vCPUs (Intel Xeon).", "optB88-vdW single point on a slab in our DFT code, with a search for lower electronic states, 2 runs (177 to 182 atoms): 128 to 177 s each on 16 vCPUs (Intel Xeon).", "RPBE single point on a slab in our DFT code, with a search for lower electronic states, 2 runs (177 to 182 atoms): 108 to 359 s each on 16 vCPUs (Intel Xeon).", "rev-vdW-DF2 force constants of an adsorbate by finite differences in our DFT code (182 atoms): 1,576 s on 16 vCPUs (Intel Xeon)."]}